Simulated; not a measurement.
{"formula": "MoO3", "space_group": "Pna2_1", "property": "electronic permittivity and Born charges", "method": {"name": "HSE06 perturbation theory, with the ions held, on the structure from r²SCAN", "program": "dft", "known_error": "In our tests of HSE06 on 19 crystals without moments, the electronic permittivity was typically 2% from the measured one, and at worst 35% too low."}, "notes": ["Those differ slightly, which adds to the error of any difference between the runs, and can by itself fail a check.", "The indices and the reflectance, at normal incidence, hold well below the gap and above the vibrations, and the polarisability is by Clausius and Mossotti's relation. A single permittivity is a mean over directions, and the single index and the reflectance follow from the mean electronic permittivity. The principal indices are listed lowest first, and the birefringence is their spread.", "Tensors have x along a and y in the plane of a and b, and a Born tensor is that of the atom at its site's listed position, with a row for each direction of the field. An element's sites are numbered in the structure's order.", "The structure's stability wasn't tested in HSE06.", "The remaining notes are on the crystal's structure and ground state.", "The gap in r²SCAN is typically 20 to 30% too narrow, by our tests."], "caution": "Some of these results are doubtful; see the notes after them.", "values": {"electronic_permittivity": 4.88, "refractive_index": 2.21, "principal_refractive_indices": [2.021, 2.153, 2.436], "birefringence": 0.415, "reflectance_below_the_gap": 0.142, "electronic_polarisability_Å3_per_formula_unit": 7.31, "electronic_permittivity_tensor": [[4.08, 0, 0], [0, 4.63, 0], [0, 0, 5.93]], "born_charges_e": [{"site": "Mo", "mean": 7.54, "tensor": [[5.72, 0.32, -0.04], [-0.47, 7.15, 0.83], [-0.06, -1.42, 9.76]]}, {"site": "O1", "mean": -3.23, "tensor": [[-1.24, -0.09, 0.99], [0.01, -0.94, 0.17], [1.85, 0.17, -7.51]]}, {"site": "O2", "mean": -2.15, "tensor": [[-2.32, -1.72, -0.2], [-2.11, -2.98, -0.25], [-0.23, -0.2, -1.14]]}, {"site": "O3", "mean": -2.16, "tensor": [[-2.15, 1.67, 0.15], [1.95, -3.23, -0.23], [0.07, -0.06, -1.11]]}]}, "measured": ["Measured on MoO3 (Pnma): electronic permittivity 5.31.", "Measured on MoO3 (Pnma): refractive index 2.3."], "structure": {"cell": {"a": 5.587, "b": 5.423, "c": 7.164}, "sites": [["Mo", "4a", 0.0834, 0.006, 0], ["O", "4a", 0.0083, 0.9309, 0.2479], ["O", "4a", 0.1987, 0.2867, 0.4594], ["O", "4a", 0.2512, 0.7711, 0.5362]], "relaxed_in": "r²SCAN", "starting_structure": "a calculated one from the Alexandria database"}, "ground_state": {"method": "r²SCAN", "program": "dft", "energy_above_hull_meV_per_atom": 0, "magnetic_order": "none"}, "notes_on_the_results": {"notes": ["The field's k-mesh was a little too coarse. So HSE06's response is corrected by two thirds of the change that r²SCAN shows from that mesh to a converged one, since HSE06's electronic permittivity changed by about that share in our tests. Uncorrected, the mean electronic permittivity is 4.81."]}, "run_times": {"this_property": ["HSE06 single point (16 atoms, 24 k-points): 17 s on 16 vCPUs (AMD EPYC).", "HSE06 DFPT permittivity and Born charges with their ground state (16 atoms, 24 k-points): 9.0 min on 16 vCPUs (AMD EPYC).", "r²SCAN DFPT permittivity and Born charges with their ground state (16 atoms, 24 k-points): 40 s on 16 vCPUs (AMD EPYC).", "r²SCAN DFPT permittivity and Born charges with their ground state (16 atoms, 72 k-points, further k-points of its own for the field's response): 15 s on 16 vCPUs (AMD EPYC).", "Together these used 2.7 vCPU-hours."]}}